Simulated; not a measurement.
{"formula": "WAl4", "space_group": "Cm", "property": "relaxed structure and ground state", "method": {"name": "OFR2", "program": "VASP 6.6.1", "in_general": "The crystal is relaxed with density functional theory in VASP, a plane-wave PAW code, using OFR2, a meta-GGA functional that takes the density's Laplacian in place of the orbitals' kinetic energy, with spin. DFT starts from a learned potential's guess (PET-MAD or PET-OMat) where that lies near the starting structure, and from the starting structure too where the guess goes far. A few collinear magnetic orders are tried wherever a moment survives, and the relaxation keeps the starting symmetry unless such an order lowers it. All this is at 0 K, for perfectly ordered crystals, without zero-point energy, spin–orbit coupling, a Hubbard U or long-range dispersion forces. VASP gives the energies, forces and stresses, and our own optimiser moves the atoms and the cell, with the stress corrected for the finite cutoff. In our tests 14 of 17 magnets with up to four atoms gave a result, for 4 to 38 core-hours each, and most larger ones hadn't after three hours on 16 CPUs. Its stress missed its energy's slope by enough to move the volumes of elemental H, Mn and Fe by 4 to 5%, and its forces on Zr were noisy by up to 0.08 eV/Å. Two elements that it doesn't take here converged in it to energies that seem too low by over 0.1 eV per atom, and a compound could do the same.", "caveats": ["In our tests this functional took one or more elements, which it isn't run on, to energies that seem too low by over 0.1 eV per atom. A compound could do the same."]}, "values": {"volume_Å3_per_atom": 15.77, "density_g_per_cm3": 6.15, "formation_energy_eV_per_atom": -0.144, "band_gap_eV": 0.0, "magnetic_order": "none"}, "structure": {"cell": {"a": 5.235, "b": 17.653, "c": 5.196, "beta": 99.9}, "sites": [["W", "2a", 0, 0, 0], ["W", "4b", 0.1617, 0.3636, 0.6635], ["Al", "2a", 0.4865, 0, 0.8404], ["Al", "2a", 0.8427, 0, 0.4799], ["Al", "4b", 0.176, 0.1183, 0.7771], ["Al", "4b", 0.3024, 0.2346, 0.4115], ["Al", "4b", 0.3151, 0.3756, 0.1873], ["Al", "4b", 0.3343, 0.0769, 0.3046], ["Al", "4b", 0.4675, 0.2498, 0.9213]], "relaxed_in": "OFR2", "starting_structure": "a calculated one from the Materials Project", "before_relaxation": {"space_group": "Cm", "cell": {"a": 5.238, "b": 17.684, "c": 5.199, "beta": 99.7}, "sites": [["W", "2a", 0, 0, 0], ["W", "4b", 0.1607, 0.3634, 0.6632], ["Al", "2a", 0.486, 0, 0.8409], ["Al", "2a", 0.8436, 0, 0.4792], ["Al", "4b", 0.1753, 0.1183, 0.7773], ["Al", "4b", 0.2987, 0.2342, 0.4128], ["Al", "4b", 0.3148, 0.3754, 0.1868], ["Al", "4b", 0.3345, 0.077, 0.3039], ["Al", "4b", 0.4672, 0.2497, 0.9216]]}}, "notes_on_the_results": {"notes": ["Relaxed WAl₄: space group Cm, 15 atoms in the primitive cell, 15.77 Å³ per atom, 6.15 g/cm³", "Neighbours: W1 has 10 Al at 2.54 to 2.81 Å and 2 W at 3.31 Å. W2 has 11 Al at 2.53 to 2.81 Å and 1 W at 3.31 Å. Al1 and Al2 have 9 Al at 2.63 to 3.18 Å and 4 W at 2.67 to 2.81 Å. Al3 has 3 W (1 at 2.63, 1 at 2.67 and 1 at 2.73 Å) and 9 Al at 2.63 to 3.31 Å. Al4 has 9 Al at 2.65 to 3.26 Å and 2 W at 2.72 and 2.79 Å. Al5 has 3 W (1 at 2.65, 1 at 2.71 and 1 at 2.74 Å) and 10 Al at 2.66 to 3.31 Å. Al6 has 2 W at 2.53 and 2.54 Å and 10 Al at 2.72 to 3.18 Å [distorted icosahedron]. Al7 has 9 Al at 2.62 to 3.04 Å and 2 W at 2.70 and 2.77 Å.", "Formation energy: −0.144 eV per atom, from bcc W (space group Im-3m) and fcc Al (space group Fm-3m).", "Magnetism: no moments survive from a start with parallel spins.", "Band gap (OFR2): none, so it is a metal. The density of states at the Fermi level, averaged over about 0.1 eV, is 0.36 per eV per atom."]}, "run_times": {"this_calculation": ["VASP, OFR2 single point (15 atoms, 20 k-points, spin-polarised, light settings): 4.5 min on 4 vCPUs (AMD EPYC).", "VASP, OFR2 single point (15 atoms, 224 k-points): 7.8 min on 16 vCPUs (AMD EPYC).", "The learned potential PET-OMat, finite-difference Hessian to precondition DFT's relaxation (15 atoms): 15 s on 4 vCPUs (AMD EPYC).", "VASP, OFR2 relaxation (15 atoms, 108 k-points, 6 steps): 20 min on 16 vCPUs (AMD EPYC).", "VASP, OFR2 single point with band energies (15 atoms, 224 k-points, bands at 172 k-points): 34 min on 16 vCPUs (AMD EPYC).", "Together these used 17 vCPU-hours."]}}